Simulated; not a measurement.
{"formula": "NbWMo2", "space_group": "Immm", "property": "plasma frequency and Fermi velocity", "method": {"name": "r²SCAN", "program": "The DFT code and BoltzTraP2 26.3.1", "known_error": "In our tests on 28 metals, its plasma frequencies missed the measured ones by 13% in the median and were mostly too high, most of all in the magnets Fe and FeSn, at 1.7 and 2.6 times the measured."}, "notes": ["BoltzTraP2 interpolated the bands from 520 irreducible k-points. The sums over the Fermi surface are at 300 K, without spin–orbit coupling. The plasma frequency is Drude's, unscreened. All electrons are taken to have one mean free path λ, which isn't calculated. Correlations that make electrons heavier are left out."], "structure": {"cell": {"a": 3.188, "b": 4.526, "c": 8.994}, "sites": [["Nb", "2a", 0, 0, 0], ["W", "2c", 0.5, 0.5, 0], ["Mo", "4j", 0.5, 0, 0.2525]], "relaxed_in": "r²SCAN", "starting_structure": "a calculated one, made by putting other elements into a structure from the Materials Project or the Crystallography Open Database and relaxing it with the learned potential PET-OMat"}, "values": {"plasma_frequency_eV": 7.02, "rms_fermi_velocity_1e5_m_per_s": 8.61, "resistivity_times_mean_free_path_1e-16_ohm_m2": 9.21, "lowest_plasma_frequency_eV": 6.44, "highest_plasma_frequency_eV": 7.41, "resistivity_times_mean_free_path_along_best_axis_1e-16_ohm_m2": 8.18, "resistivity_times_mean_free_path_along_worst_axis_1e-16_ohm_m2": 11.0}, "ground_state": {"method": "r²SCAN", "program": "dft", "energy_above_hull_meV_per_atom": 43, "magnetic_order": "none"}, "notes_on_the_results": {"notes": ["The plasma frequency is 7.41 eV along b, 7.19 along a and 6.44 along c, with a root mean square of 7.02. On their own k-mesh, these sums have 0.41 states per eV and atom at the Fermi level.", "The resistivity times λ is 8.18 × 10⁻¹⁶ Ω m² along b, 8.87 along a and 11.0 along c, with a harmonic mean of 9.21.", "The remaining notes are on the crystal's structure and ground state.", "The crystal lies 43 meV per atom above another structure of this formula, one from OQMD in space group Fm-3m."]}, "run_times": {"this_property": ["r²SCAN single point with band energies, 3 runs (4 atoms, 648 k-points): from 12 s (bands at 320 k-points) to 19 s (bands at 520 k-points) on 4 vCPUs, summing to 44 s.", "BoltzTraP2, band interpolation and Boltzmann transport, 2 runs (4 atoms, 6 bands): 10 s (188 irreducible k-points) and 12 s (520 irreducible k-points) on 4 vCPUs (AMD EPYC).", "Together these used 4.4 vCPU-minutes."]}}